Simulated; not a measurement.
{"material": "Ru on AlP(110)", "family": "semiconductors under one contact", "design": {"semiconductor": "AlP", "face": "(110)", "contact": "Ru"}, "name": "Ru on AlP(110)", "semiconductor": "AlP", "semiconductor_face": "(110)", "contact": "Ru", "contact_structure": "hcp", "contact_space_group": "P6_3/mmc", "spin": "none, so any magnetic order is left out", "terminating_element": null, "segregated_element": null, "method": "Periodic cells of alternating semiconductor and contact, each with two interfaces and its own orientation of the contact, which takes the strain. The learned potential PET-MAD chose each cell's endings and arrangement. Our DFT code then relaxed all but the semiconductor's middle in r²SCAN (PAW, 480 eV). A barrier joins r²SCAN's Fermi level to the bulk's HSE06 band edges through the electrostatic potential in that middle, with spin–orbit coupling in the valence edge. It and the interface energy are means of the cell's two interfaces. The interface energy is against the bulk semiconductor and the strained contact, whose strain energy is the learned potential's, at the chemical potentials given, which are in the middle of any range that is left free, and against the pure element for any added atoms. That with no reservoir has each cell at the potentials that favour it least, of those that the two crystals allow. A relaxation has settled once its forces are under 0.12 eV/Å and the next step promises under 0.03 eV, or once they are under 0.35 eV/Å and two steps have gained under 0.03 eV.", "check_against_measurements": {"summary": "The calculated electron barriers were compared with 84 published values, for cleanly laid metals and a few silicides on 16 semiconductors, and their difference between two semiconductors under one contact was 0.42 eV off (root mean square), or 0.38 eV without two partly finished cases. Diamond, SiC, GaN and ZnO were then set aside, as their barriers had been 0.6 to 1.2 eV off in separate checks of changing the contact, and on the other eleven it was 0.30 eV off, against 0.58 eV for predicting none, with barriers that were 0.16 eV too low on average, and nearly 0.4 eV on ZnS, ZnTe and CdTe. The difference between two contacts on one III–V crystal was worse than predicting none, and so was that between two nitrides or other such compounds on Si or Ge. On Ge, counting a later comparison, six of the seven contacts that were calculated under 0.35 eV measure 0.49 to 0.60. The ordered alloys, InAs, GaSb, AlSb, AlP, BP, BAs, BeTe, CdSe, the polar faces of CdS, compound contacts on any of these but Si and Ge, hole barriers, interface energies and the effect of changing the face are unchecked.", "properties": {"electron barrier": {"bar": "missed, with an error in a change of 0.42 eV, against a bar of 0.40 and 1.50 for predicting no change, once two partly finished cases are counted", "least_change_taken_as_resolved": "0.45 eV"}}, "failed": {"a barrier's change between two contacts on one III–V crystal": "an error in a change of 0.22 eV, against a bar of 0.40 and 0.17 for predicting no change", "a barrier's change between two nitrides or other such compounds on Si or Ge": "an error in a change of 0.36 eV, against a bar of 0.40 and 0.26 for predicting no change"}}, "notes": ["every interface is clean and at 0 K; the search lets the outer 3 to 4 Å of each crystal mix, which for a reactive metal can take up most or all of the contact, as that may be only 11 Å thick", "the search is short and can miss the lowest arrangement, and the barriers have no image lowering or band bending", "the k-mesh is shifted to leave out the zone's centre, so states at a band's very edge aren't sampled; a negative barrier means that the Fermi level lies in the band, and its size is rough", "VASP supplied the band edges' small steps from the k-mesh to the true extrema, and the spin–orbit shift"], "caution": "Some of these results are doubtful; see the notes after them.", "electron_barrier_eV": 0.6, "hole_barrier_eV": 1.66, "hse06_band_gap_eV": 2.26, "interface_energy_J_per_m2": 1.17, "interface_energy_with_no_reservoir_J_per_m2": 1.17, "values_are": "means over the cells", "cells_without_a_result": 0, "barrier_standard_error_eV": 0.08, "barrier_standard_error_is": "from the 0.14 eV by which such a contact's cells usually scatter", "chemical_potentials_against_the_elements_eV": {"Al": -0.75, "P": -0.75, "Ru": 0.0}, "cells": [{"contact_face": "(10-11)", "contact_strains_percent": [1.2, -0.5], "area_angstrom2": 105.9, "formula": "Al71P71Ru111", "electron_barrier_eV": 0.5, "hole_barrier_eV": 1.75, "interface_energy_J_per_m2": 1.26, "k_mesh": [6, 2, 1], "largest_force_eV_per_angstrom": 0.06, "relaxation_settled": true, "thickest_mixed_layer_angstrom": 0.6, "contact_atoms": 111, "contact_atoms_over_3.6_angstrom_from_the_semiconductors": 67, "structure_from_the_learned_potential": {"lattice_angstrom": [[0.0, 5.472, 0.0], [-19.346, 0.0, 0.0], [7.923, 0.956, 41.5]], "species": ["Ru", "Ru", "Ru", "Ru", "Ru", "Ru", "Ru", "Ru", "Ru", "Ru", "Ru", "Ru", "Ru", "Ru", "Ru", "Ru", "Ru", "Ru", "Ru", "Ru", "Ru", "Ru", "Ru", "Ru", "Al", "Ru", "Ru", "Ru", "Ru", "Al", "Ru", "Ru", "P", "P", "P", "P", "Al", "Al", "P", "P", "Al", "Al", "Al", "Al", "Al", "P", "P", "P", "P", "Al", "Al", "P", "P", "P", "P", "Al", "Al", "Al", "P", "Al", "P", "Al", "Al", "Al", "Al", "Al", "Al", "P", "P", "P", "P", "P", "Al", "P", "Al", "P", "Al", "P", "Al", "P", "Al", "P", "Al", "P", "Al", "P", "Al", "P", "Al", "P", "Al", "P", "Al", "P", "Al", "P", "Al", "P", "Al", "P", "Al", "P", "Al", "P", "Al", "P", "Al", "P", "Al", "P", "Al", "P", "Al", "P", "Al", "P", "Al", "P", "Al", "P", "Al", "P", "Al", "P", "Al", "P", "Al", "P", "Al", "P", "Al", "P", "Al", "P", "Al", "P", "Al", "P", "Al", "P", "Al", "P", "P", "P", "P", "P", "Al", "Al", "Al", "P", "Al", "Al", "P", "Al", "P", "Al", "Al", "Al", "P", "P", "Al", "P", "Al", "Ru", "Al", "P", "P", "Al", "P", "Al", "Al", "P", "P", "Ru", "Ru", "Ru", "Ru", "Ru", "Ru", "Ru", "Ru", "Ru", "Ru", "Ru", "Ru", "Ru", "Ru", "Ru", "Ru", "Ru", "Ru", "Ru", "Ru", "Ru", "Ru", "Ru", "Ru", "Ru", "Ru", "Ru", "Ru", "Ru", "Ru", "Ru", "Ru", "Ru", "Ru", "Ru", "Ru", "Ru", "Ru", "Ru", "Ru", "Ru", "Ru", "Ru", "Ru", "Ru", "Ru", "Ru", "Ru", "Ru", "Ru", "Ru", "Ru", "Ru", "Ru", "Ru", "Ru", "Ru", "Ru", "Ru", "Ru", "Ru", "Ru", "Ru", "Ru", "Ru", "Ru", "Ru", "Ru", "Ru", "Ru", "Ru", "Ru", "Ru", "Ru", "Ru", "Ru", "Ru", "Ru", "Ru", "Ru"], "cartesian_positions_angstrom": [[-3.988, 4.565, -17.867], [-3.945, 1.828, -17.854], [-13.692, 4.581, -17.757], [-8.819, 3.19, -17.75], [-13.711, 1.844, -17.755], [-18.537, 3.211, -17.761], [-8.816, 0.463, -17.727], [-18.538, 0.479, -17.753], [-1.429, 4.573, -17.627], [-1.394, 1.84, -17.621], [-15.904, 0.508, -17.481], [-15.923, 3.185, -17.442], [-6.192, 0.497, -17.409], [-6.189, 3.127, -17.405], [-11.114, 4.585, -17.34], [-11.084, 1.84, -17.354], [-7.67, 4.545, -15.706], [-12.674, 3.18, -15.694], [-12.68, 0.491, -15.66], [-2.634, 3.175, -15.713], [-2.625, 0.489, -15.71], [-7.711, 1.824, -15.411], [-5.002, 4.538, -15.489], [-4.947, 1.78, -15.458], [-14.888, 4.557, -15.386], [-0.167, 1.843, -15.437], [-9.969, 3.228, -15.37], [-17.322, 0.283, -15.383], [-10.001, 0.465, -15.336], [-0.322, 4.57, -15.388], [-17.356, 3.224, -15.281], [-15.093, 1.832, -15.239], [-6.223, 3.129, -14.154], [-6.232, 0.419, -14.092], [-1.924, 1.844, -13.966], [-13.259, 1.862, -13.892], [-11.59, 4.598, -13.893], [-3.273, 4.66, -13.762], [-16.851, 1.707, -13.663], [-9.409, 1.892, -13.633], [-8.553, 5.026, -13.512], [-17.333, 4.662, -13.188], [-5.881, 2.994, -11.75], [-13.554, 2.74, -11.684], [-1.807, 2.689, -11.71], [-19.156, 4.049, -11.673], [-15.519, 4.126, -11.632], [-11.647, 4.127, -11.568], [-3.748, 4.094, -11.568], [-9.73, 2.754, -11.432], [-17.289, 2.561, -11.405], [-7.901, 4.213, -11.42], [-5.799, 1.458, -9.846], [-1.837, 1.344, -9.754], [-13.585, 1.38, -9.724], [-3.835, 5.559, -9.712], [-19.3, 5.357, -9.688], [-11.658, 5.499, -9.644], [-9.728, 1.376, -9.565], [-15.451, 5.393, -9.646], [-17.386, 1.233, -9.539], [-7.751, 5.6, -9.563], [-5.779, 2.766, -7.811], [-1.925, 2.724, -7.781], [-13.542, 2.712, -7.74], [-17.404, 2.711, -7.683], [-9.684, 2.796, -7.681], [-3.848, 4.141, -7.798], [-11.636, 4.119, -7.726], [0.005, 4.067, -7.72], [-7.715, 4.132, -7.717], [-15.463, 4.065, -7.705], [-11.609, 0.009, -5.787], [-13.54, 1.361, -5.806], [-7.716, 0.022, -5.782], [-9.667, 1.372, -5.797], [-3.87, -0.004, -5.813], [-5.786, 1.395, -5.854], [-0.012, -0.005, -5.8], [-1.943, 1.371, -5.831], [-15.469, -0.01, -5.792], [-17.411, 1.341, -5.776], [-9.673, 2.736, -3.869], [-11.608, 4.104, -3.869], [-5.804, 2.736, -3.869], [-7.738, 4.104, -3.869], [-1.935, 2.736, -3.869], [-3.869, 4.104, -3.869], [-17.412, 2.736, -3.869], [0.0, 4.104, -3.869], [-13.542, 2.736, -3.869], [-15.477, 4.104, -3.869], [-7.738, 0.0, -1.935], [-9.673, 1.368, -1.935], [-3.869, 0.0, -1.935], [-5.804, 1.368, -1.935], [0.0, 0.0, -1.935], [-1.935, 1.368, -1.935], [-15.477, 0.0, -1.935], [-17.412, 1.368, -1.935], [-11.608, 0.0, -1.935], [-13.542, 1.368, -1.935], [-5.804, 2.736, 0.0], [-7.738, 4.104, 0.0], [-1.935, 2.736, 0.0], [-3.869, 4.104, 0.0], [-17.412, 2.736, 0.0], [0.0, 4.104, 0.0], [-13.542, 2.736, 0.0], [-15.477, 4.104, 0.0], [-9.673, 2.736, 0.0], [-11.608, 4.104, 0.0], [-3.869, 0.0, 1.935], [-5.804, 1.368, 1.935], [0.0, 0.0, 1.935], [-1.935, 1.368, 1.935], [-15.477, 0.0, 1.935], [-17.412, 1.368, 1.935], [-11.608, 0.0, 1.935], [-13.542, 1.368, 1.935], [-7.738, 0.0, 1.935], [-9.673, 1.368, 1.935], [-1.935, 2.736, 3.869], [-3.869, 4.104, 3.869], [-17.412, 2.736, 3.869], [0.0, 4.104, 3.869], [-13.542, 2.736, 3.869], [-15.477, 4.104, 3.869], [-9.673, 2.736, 3.869], [-11.608, 4.104, 3.869], [-5.804, 2.736, 3.869], [-7.738, 4.104, 3.869], [0.004, -0.036, 5.83], [-1.927, 1.328, 5.76], [-15.478, 0.022, 5.786], [-17.43, 1.358, 5.784], [-11.607, -0.009, 5.804], [-13.531, 1.367, 5.814], [-7.738, -0.014, 5.811], [-9.674, 1.359, 5.821], [-3.892, 0.005, 5.785], [-5.82, 1.367, 5.816], [-3.88, 4.042, 7.682], [-15.497, 4.086, 7.702], [-7.73, 4.099, 7.777], [-11.619, 4.114, 7.781], [-1.939, 2.743, 7.616], [-17.423, 2.744, 7.678], [-9.663, 2.768, 7.715], [-0.017, 4.093, 7.842], [-13.583, 2.763, 7.719], [-5.808, 2.698, 7.77], [-17.34, 1.244, 9.487], [-11.597, 0.203, 9.56], [-2.002, 1.356, 9.487], [-3.845, 5.337, 9.619], [-15.385, 5.293, 9.714], [-7.758, 5.438, 9.731], [-13.653, 1.425, 9.648], [-5.749, 1.248, 9.665], [-0.022, 5.575, 9.755], [-9.621, 1.547, 9.74], [-2.218, 2.418, 11.532], [-9.597, 5.449, 11.677], [-17.35, 1.872, 11.685], [-11.938, 5.322, 11.835], [-7.439, 4.308, 11.873], [-9.699, 2.778, 11.84], [-3.497, 4.407, 11.857], [-14.428, 1.645, 11.909], [-5.232, 1.489, 11.942], [-14.92, 4.288, 11.994], [-0.118, 5.514, 12.188], [-1.604, 4.146, 13.322], [-16.14, 5.624, 13.382], [-11.229, 1.405, 13.432], [-16.074, 2.874, 13.438], [-6.539, 2.829, 13.515], [-11.208, 4.073, 13.517], [-6.475, 5.533, 13.565], [-1.572, 1.397, 13.558], [-3.858, 2.786, 13.569], [-13.479, 5.486, 13.592], [-18.335, 4.177, 13.762], [-3.852, 5.548, 13.786], [-8.67, 1.408, 13.863], [-18.354, 1.446, 13.833], [-13.438, 2.805, 13.842], [-8.686, 4.178, 13.902], [-15.045, 1.416, 15.413], [-5.36, 4.152, 15.468], [-0.537, 2.814, 15.475], [-5.34, 1.48, 15.488], [-15.012, 4.21, 15.479], [-10.212, 5.546, 15.539], [-0.533, 5.486, 15.513], [-10.166, 2.751, 15.567], [-12.448, 1.425, 15.81], [-17.281, 5.508, 15.797], [-2.774, 4.154, 15.815], [-2.769, 1.441, 15.852], [-17.253, 2.805, 15.85], [-12.403, 4.176, 15.866], [-7.577, 5.543, 15.906], [-7.586, 2.774, 15.91], [-13.932, 2.808, 17.522], [-13.92, 5.548, 17.537], [-9.069, 1.424, 17.595], [-4.226, 2.806, 17.581], [-9.075, 4.155, 17.567], [-4.238, 5.528, 17.566], [-18.764, 1.411, 17.54], [-18.757, 4.165, 17.574], [-11.322, 2.789, 17.897], [-11.311, 5.529, 17.908], [-6.444, 1.427, 17.928], [-1.632, 2.798, 17.91], [-6.459, 4.168, 17.917], [-1.649, 5.52, 17.889], [-16.158, 1.425, 17.86], [-16.151, 4.177, 17.883], [-12.806, 1.43, 19.58], [-12.817, 4.164, 19.571], [-7.952, 5.53, 19.625], [-3.124, 1.423, 19.623], [-7.949, 2.8, 19.624], [-3.119, 4.166, 19.633], [-17.657, 5.531, 19.598], [-17.661, 2.788, 19.593], [-10.18, 1.431, 19.946], [-10.186, 4.166, 19.927], [-5.343, 5.525, 19.971], [-0.536, 1.414, 19.972], [-5.34, 2.801, 19.983], [-0.532, 4.162, 19.982], [-15.058, 5.535, 19.913], [-15.06, 2.79, 19.911], [-11.642, 5.534, 21.625], [-11.652, 2.806, 21.609], [-6.85, 4.17, 21.664], [-2.017, 5.53, 21.744], [-6.847, 1.423, 21.643], [-2.03, 2.786, 21.707], [-16.539, 4.148, 21.657], [-16.535, 1.427, 21.66], [-9.08, 5.534, 22.038], [-9.075, 2.8, 22.046], [-4.254, 4.161, 22.039], [-18.756, 5.521, 22.036], [-4.256, 1.428, 22.034], [-18.776, 2.779, 22.015], [-13.918, 4.164, 21.929], [-13.913, 1.424, 21.934]]}, "structure_relaxed_in_r2scan": {"lattice_angstrom": [[0.0, 5.472, 0.0], [-19.346, 0.0, 0.0], [7.94, 0.913, 41.466]], "species": ["Ru", "Ru", "Ru", "Ru", "Ru", "Ru", "Ru", "Ru", "Ru", "Ru", "Ru", "Ru", "Ru", "Ru", "Ru", "Ru", "Ru", "Ru", "Ru", "Ru", "Ru", "Ru", "Ru", "Ru", "Al", "Ru", "Ru", "Ru", "Ru", "Al", "Ru", "Ru", "P", "P", "P", "P", "Al", "Al", "P", "P", "Al", "Al", "Al", "Al", "Al", "P", "P", "P", "P", "Al", "Al", "P", "P", "P", "P", "Al", "Al", "Al", "P", "Al", "P", "Al", "Al", "Al", "Al", "Al", "Al", "P", "P", "P", "P", "P", "Al", "P", "Al", "P", "Al", "P", "Al", "P", "Al", "P", "Al", "P", "Al", "P", "Al", "P", "Al", "P", "Al", "P", "Al", "P", "Al", "P", "Al", "P", "Al", "P", "Al", "P", "Al", "P", "Al", "P", "Al", "P", "Al", "P", "Al", "P", "Al", "P", "Al", "P", "Al", "P", "Al", "P", "Al", "P", "Al", "P", "Al", "P", "Al", "P", "Al", "P", "Al", "P", "Al", "P", "Al", "P", "Al", "P", "Al", "P", "Al", "P", "P", "P", "P", "P", "Al", "Al", "Al", "P", "Al", "Al", "P", "Al", "P", "Al", "Al", "Al", "P", "P", "Al", "P", "Al", "Ru", "Al", "P", "P", "Al", "P", "Al", "Al", "P", "P", "Ru", "Ru", "Ru", "Ru", "Ru", "Ru", "Ru", "Ru", "Ru", "Ru", "Ru", "Ru", "Ru", "Ru", "Ru", "Ru", "Ru", "Ru", "Ru", "Ru", "Ru", "Ru", "Ru", "Ru", "Ru", "Ru", "Ru", "Ru", "Ru", "Ru", "Ru", "Ru", "Ru", "Ru", "Ru", "Ru", "Ru", "Ru", "Ru", "Ru", "Ru", "Ru", "Ru", "Ru", "Ru", "Ru", "Ru", "Ru", "Ru", "Ru", "Ru", "Ru", "Ru", "Ru", "Ru", "Ru", "Ru", "Ru", "Ru", "Ru", "Ru", "Ru", "Ru", "Ru", "Ru", "Ru", "Ru", "Ru", "Ru", "Ru", "Ru", "Ru", "Ru", "Ru", "Ru", "Ru", "Ru", "Ru", "Ru", "Ru"], "cartesian_positions_angstrom": [[-3.982, 4.625, -17.853], [-3.932, 1.886, -17.876], [-13.686, 4.632, -17.75], [-8.799, 3.247, -17.752], [-13.708, 1.895, -17.752], [-18.537, 3.253, -17.772], [-8.798, 0.511, -17.75], [-18.548, 0.554, -17.739], [-1.464, 4.63, -17.626], [-1.414, 1.903, -17.606], [-15.907, 0.585, -17.489], [-15.93, 3.218, -17.409], [-6.194, 0.558, -17.424], [-6.183, 3.191, -17.415], [-11.121, 4.633, -17.353], [-11.09, 1.888, -17.344], [-7.652, 4.609, -15.764], [-12.642, 3.223, -15.712], [-12.655, 0.53, -15.68], [-2.648, 3.216, -15.692], [-2.653, 0.546, -15.703], [-7.682, 1.874, -15.449], [-5.044, 4.615, -15.484], [-4.973, 1.836, -15.519], [-14.884, 4.583, -15.414], [-0.166, 1.872, -15.496], [-9.94, 3.277, -15.369], [-17.297, 0.292, -15.45], [-9.964, 0.496, -15.352], [-0.288, 4.597, -15.456], [-17.386, 3.176, -15.216], [-15.09, 1.862, -15.257], [-6.192, 3.169, -14.14], [-6.206, 0.544, -14.002], [-1.894, 1.878, -13.96], [-13.228, 1.895, -13.921], [-11.598, 4.625, -13.898], [-3.336, 4.7, -13.74], [-16.766, 1.658, -13.626], [-9.383, 1.906, -13.667], [-8.609, 4.888, -13.553], [-17.38, 4.661, -13.218], [-5.899, 2.911, -11.766], [-13.583, 2.748, -11.695], [-1.801, 2.679, -11.683], [-19.156, 4.026, -11.656], [-15.537, 4.132, -11.664], [-11.651, 4.105, -11.579], [-3.765, 4.037, -11.56], [-9.733, 2.728, -11.434], [-17.274, 2.545, -11.422], [-7.905, 4.169, -11.434], [-5.806, 1.431, -9.826], [-1.852, 1.317, -9.74], [-13.593, 1.366, -9.74], [-3.85, 5.523, -9.729], [-19.306, 5.342, -9.69], [-11.666, 5.481, -9.665], [-9.737, 1.352, -9.565], [-15.467, 5.383, -9.674], [-17.397, 1.231, -9.538], [-7.759, 5.569, -9.59], [-5.788, 2.745, -7.815], [-1.932, 2.705, -7.788], [-13.55, 2.698, -7.759], [-17.408, 2.706, -7.691], [-9.691, 2.785, -7.697], [-3.857, 4.121, -7.794], [-11.646, 4.108, -7.734], [-0.002, 4.056, -7.715], [-7.723, 4.118, -7.723], [-15.468, 4.062, -7.716], [-11.614, 0.002, -5.8], [-13.545, 1.361, -5.805], [-7.721, 0.014, -5.796], [-9.672, 1.369, -5.796], [-3.872, -0.014, -5.825], [-5.79, 1.387, -5.843], [-0.016, -0.008, -5.808], [-1.947, 1.367, -5.821], [-15.471, -0.015, -5.804], [-17.413, 1.34, -5.773], [-9.673, 2.736, -3.869], [-11.608, 4.104, -3.869], [-5.804, 2.736, -3.869], [-7.738, 4.104, -3.869], [-1.935, 2.736, -3.869], [-3.869, 4.104, -3.869], [-17.412, 2.736, -3.869], [0.0, 4.104, -3.869], [-13.542, 2.736, -3.869], [-15.477, 4.104, -3.869], [-7.738, 0.0, -1.935], [-9.673, 1.368, -1.935], [-3.869, 0.0, -1.935], [-5.804, 1.368, -1.935], [0.0, 0.0, -1.935], [-1.935, 1.368, -1.935], [-15.477, 0.0, -1.935], [-17.412, 1.368, -1.935], [-11.608, 0.0, -1.935], [-13.542, 1.368, -1.935], [-5.804, 2.736, 0.0], [-7.738, 4.104, 0.0], [-1.935, 2.736, 0.0], [-3.869, 4.104, 0.0], [-17.412, 2.736, 0.0], [0.0, 4.104, 0.0], [-13.542, 2.736, 0.0], [-15.477, 4.104, 0.0], [-9.673, 2.736, 0.0], [-11.608, 4.104, 0.0], [-3.869, 0.0, 1.935], [-5.804, 1.368, 1.935], [0.0, 0.0, 1.935], [-1.935, 1.368, 1.935], [-15.477, 0.0, 1.935], [-17.412, 1.368, 1.935], [-11.608, 0.0, 1.935], [-13.542, 1.368, 1.935], [-7.738, 0.0, 1.935], [-9.673, 1.368, 1.935], [-1.935, 2.736, 3.869], [-3.869, 4.104, 3.869], [-17.412, 2.736, 3.869], [0.0, 4.104, 3.869], [-13.542, 2.736, 3.869], [-15.477, 4.104, 3.869], [-9.673, 2.736, 3.869], [-11.608, 4.104, 3.869], [-5.804, 2.736, 3.869], [-7.738, 4.104, 3.869], [0.007, -0.04, 5.845], [-1.925, 1.324, 5.759], [-15.48, 0.021, 5.806], [-17.431, 1.362, 5.788], [-11.609, -0.007, 5.817], [-13.535, 1.374, 5.81], [-7.742, -0.014, 5.826], [-9.677, 1.368, 5.822], [-3.895, 0.003, 5.797], [-5.823, 1.369, 5.813], [-3.874, 4.027, 7.675], [-15.513, 4.095, 7.721], [-7.729, 4.1, 7.783], [-11.619, 4.116, 7.781], [-1.931, 2.73, 7.63], [-17.42, 2.727, 7.709], [-9.66, 2.765, 7.74], [-0.012, 4.088, 7.85], [-13.595, 2.773, 7.724], [-5.81, 2.689, 7.786], [-17.332, 1.228, 9.521], [-11.608, 0.208, 9.565], [-2.008, 1.34, 9.496], [-3.851, 5.327, 9.606], [-15.376, 5.288, 9.753], [-7.781, 5.439, 9.742], [-13.654, 1.425, 9.633], [-5.756, 1.223, 9.659], [-0.024, 5.571, 9.77], [-9.619, 1.547, 9.747], [-2.215, 2.4, 11.541], [-9.59, 5.455, 11.651], [-17.339, 1.948, 11.705], [-11.967, 5.341, 11.834], [-7.37, 4.311, 11.86], [-9.735, 2.792, 11.839], [-3.511, 4.404, 11.857], [-14.371, 1.688, 11.9], [-5.217, 1.491, 11.937], [-14.857, 4.263, 11.993], [-0.123, 5.528, 12.201], [-1.621, 4.144, 13.343], [-16.117, 5.629, 13.386], [-11.261, 1.431, 13.419], [-16.066, 2.889, 13.482], [-6.532, 2.84, 13.513], [-11.215, 4.115, 13.504], [-6.486, 5.559, 13.572], [-1.576, 1.416, 13.578], [-3.855, 2.793, 13.591], [-13.487, 5.529, 13.62], [-18.323, 4.179, 13.721], [-3.848, 5.563, 13.783], [-8.677, 1.442, 13.825], [-18.347, 1.427, 13.837], [-13.456, 2.836, 13.843], [-8.668, 4.173, 13.877], [-15.03, 1.429, 15.406], [-5.336, 4.169, 15.422], [-0.519, 2.821, 15.452], [-5.309, 1.486, 15.485], [-14.998, 4.235, 15.46], [-10.187, 5.556, 15.495], [-0.518, 5.49, 15.486], [-10.149, 2.763, 15.536], [-12.418, 1.433, 15.796], [-17.286, 5.52, 15.802], [-2.775, 4.169, 15.83], [-2.756, 1.431, 15.866], [-17.269, 2.821, 15.848], [-12.385, 4.189, 15.865], [-7.577, 5.556, 15.897], [-7.576, 2.788, 15.885], [-13.901, 2.809, 17.49], [-13.912, 5.559, 17.517], [-9.047, 1.435, 17.567], [-4.207, 2.816, 17.562], [-9.06, 4.174, 17.542], [-4.22, 5.538, 17.56], [-18.742, 1.422, 17.523], [-18.738, 4.17, 17.549], [-11.291, 2.808, 17.876], [-11.296, 5.545, 17.881], [-6.422, 1.442, 17.918], [-1.609, 2.803, 17.895], [-6.452, 4.176, 17.888], [-1.623, 5.53, 17.878], [-16.133, 1.443, 17.84], [-16.126, 4.177, 17.873], [-12.788, 1.443, 19.544], [-12.792, 4.182, 19.538], [-7.94, 5.533, 19.594], [-3.114, 1.434, 19.605], [-7.937, 2.818, 19.594], [-3.108, 4.174, 19.615], [-17.644, 5.538, 19.565], [-17.643, 2.795, 19.569], [-10.158, 1.439, 19.926], [-10.174, 4.185, 19.907], [-5.33, 5.538, 19.95], [-0.513, 1.431, 19.956], [-5.337, 2.811, 19.963], [-0.511, 4.161, 19.956], [-15.046, 5.544, 19.892], [-15.039, 2.806, 19.883], [-11.654, 5.552, 21.61], [-11.659, 2.816, 21.577], [-6.843, 4.174, 21.634], [-2.014, 5.536, 21.703], [-6.842, 1.441, 21.612], [-2.035, 2.8, 21.687], [-16.523, 4.167, 21.615], [-16.519, 1.433, 21.611], [-9.074, 5.55, 22.007], [-9.092, 2.809, 22.024], [-4.242, 4.172, 22.022], [-18.757, 5.533, 21.998], [-4.241, 1.436, 22.012], [-18.753, 2.793, 21.984], [-13.904, 4.187, 21.89], [-13.898, 1.434, 21.9]]}}, {"contact_face": "(10-11)", "contact_strains_percent": [5.9, 1.3], "area_angstrom2": 84.7, "formula": "Al53P53Ru85", "electron_barrier_eV": 0.55, "hole_barrier_eV": 1.71, "interface_energy_J_per_m2": 0.9, "k_mesh": [4, 2, 1], "largest_force_eV_per_angstrom": 0.042, "relaxation_settled": true, "thickest_mixed_layer_angstrom": 0.9, "contact_atoms": 85, "contact_atoms_over_3.6_angstrom_from_the_semiconductors": 50, "structure_from_the_learned_potential": {"lattice_angstrom": [[3.869, 5.472, 0.0], [-11.608, 5.472, 0.0], [2.356, -2.109, 39.245]], "species": ["Ru", "Ru", "Ru", "Ru", "Ru", "Ru", "Ru", "Ru", "Ru", "Ru", "Ru", "Ru", "Ru", "Ru", "Ru", "Ru", "Ru", "Ru", "Ru", "Ru", "Ru", "Ru", "Ru", "Ru", "P", "P", "P", "P", "Al", "Al", "P", "Al", "Al", "Al", "P", "Al", "P", "Al", "P", "Al", "P", "Al", "P", "Al", "Al", "Al", "P", "P", "P", "Al", "P", "Al", "P", "Al", "P", "Al", "P", "Al", "P", "Al", "P", "Al", "P", "Al", "P", "Al", "P", "Al", "P", "Al", "P", "Al", "P", "Al", "P", "Al", "P", "Al", "P", "Al", "P", "Al", "P", "Al", "P", "Al", "P", "Al", "P", "Al", "P", "Al", "P", "Al", "P", "Al", "P", "Al", "P", "Al", "P", "Al", "P", "Al", "P", "P", "P", "P", "P", "Al", "Al", "Al", "Al", "Al", "P", "Al", "P", "Al", "P", "Al", "P", "Ru", "Al", "Al", "P", "P", "Al", "Al", "Al", "P", "P", "Ru", "Ru", "Ru", "Ru", "Ru", "Ru", "Ru", "Ru", "Ru", "Ru", "Ru", "Ru", "Ru", "Ru", "Ru", "Ru", "Ru", "Ru", "Ru", "Ru", "Ru", "Ru", "Ru", "Ru", "Ru", "Ru", "Ru", "Ru", "Ru", "Ru", "Ru", "Ru", "Ru", "Ru", "Ru", "Ru", "Ru", "Ru", "Ru", "Ru", "Ru", "Ru", "Ru", "Ru", "Ru", "Ru", "Ru", "Ru", "Ru", "Ru", "Ru", "Ru", "Ru", "Ru", "Ru", "Ru", "Ru", "Ru", "Ru", "Ru"], "cartesian_positions_angstrom": [[0.438, 5.528, -15.816], [-4.709, 5.526, -15.801], [-5.376, 8.282, -15.796], [-9.865, 5.55, -15.801], [-4.114, 2.813, -15.78], [1.054, 2.836, -15.776], [3.028, 4.834, -15.438], [-7.299, 4.764, -15.428], [-7.997, 7.612, -15.429], [-1.533, 2.087, -15.398], [-2.805, 7.605, -15.385], [-2.173, 4.788, -15.407], [-6.157, 6.608, -13.816], [-0.976, 6.599, -13.78], [-0.364, 3.891, -13.714], [0.296, 1.153, -13.688], [-6.784, 9.373, -13.679], [-2.99, 3.178, -13.488], [-5.506, 3.928, -13.472], [-9.366, 8.691, -13.458], [-8.726, 5.89, -13.465], [-4.241, 8.579, -13.437], [1.572, 5.873, -13.451], [-3.623, 5.874, -13.424], [-7.681, 7.636, -12.304], [3.34, 4.976, -12.171], [-7.29, 4.71, -12.079], [-0.118, 5.358, -12.013], [-1.393, 2.215, -11.944], [-2.376, 7.542, -11.938], [-3.904, 4.335, -11.768], [-10.072, 7.219, -11.673], [-5.312, 7.431, -11.653], [-7.639, 5.435, -9.764], [-1.848, 1.539, -9.667], [-7.885, 10.848, -9.738], [-2.024, 6.926, -9.645], [0.011, 5.736, -9.693], [-9.72, 6.595, -9.51], [-3.805, 5.346, -9.586], [-5.698, 6.745, -9.49], [-9.728, 8.167, -7.722], [0.042, 4.194, -7.834], [-1.96, 8.221, -7.684], [-5.777, 8.238, -7.683], [-1.858, 2.796, -7.696], [-7.786, 9.485, -7.797], [-7.726, 4.126, -7.761], [-3.846, 4.036, -7.662], [-7.743, 5.484, -5.804], [-5.802, 6.842, -5.788], [-3.868, 5.474, -5.78], [-1.929, 6.821, -5.794], [-0.011, -0.042, -5.832], [-9.701, 6.819, -5.793], [0.028, 5.483, -5.813], [-1.899, 1.371, -5.81], [-5.804, 8.208, -3.869], [-7.738, 4.104, -3.869], [-5.804, 2.736, -3.869], [-3.869, 4.104, -3.869], [1.935, 2.736, -3.869], [-7.738, 9.576, -3.869], [-1.935, 2.736, -3.869], [0.0, 4.104, -3.869], [-7.738, 5.472, -1.935], [-5.804, 6.84, -1.935], [-3.869, 5.472, -1.935], [-1.935, 6.84, -1.935], [0.0, 0.0, -1.935], [-9.673, 6.84, -1.935], [0.0, 5.472, -1.935], [-1.935, 1.368, -1.935], [-5.804, 8.208, 0.0], [-7.738, 4.104, 0.0], [-5.804, 2.736, 0.0], [-3.869, 4.104, 0.0], [1.935, 2.736, 0.0], [-7.738, 9.576, 0.0], [-1.935, 2.736, 0.0], [0.0, 4.104, 0.0], [-7.738, 5.472, 1.935], [-5.804, 6.84, 1.935], [-3.869, 5.472, 1.935], [-1.935, 6.84, 1.935], [0.0, 0.0, 1.935], [-9.673, 6.84, 1.935], [0.0, 5.472, 1.935], [-1.935, 1.368, 1.935], [-5.804, 8.208, 3.869], [-7.738, 4.104, 3.869], [-5.804, 2.736, 3.869], [-3.869, 4.104, 3.869], [1.935, 2.736, 3.869], [-7.738, 9.576, 3.869], [-1.935, 2.736, 3.869], [0.0, 4.104, 3.869], [-7.741, 5.453, 5.82], [-5.816, 6.832, 5.802], [-3.876, 5.481, 5.779], [-1.933, 6.823, 5.79], [0.004, 0.02, 5.79], [-9.656, 6.844, 5.812], [-0.012, 5.445, 5.815], [-1.956, 1.352, 5.807], [-3.905, 4.111, 7.712], [-0.03, 4.028, 7.745], [-7.721, 4.066, 7.776], [-7.722, 9.635, 7.764], [-5.806, 8.241, 7.682], [-9.631, 8.252, 7.714], [-2.005, 2.725, 7.723], [-1.928, 8.152, 7.733], [-0.02, 0.219, 9.583], [-9.618, 6.918, 9.639], [-3.914, 5.412, 9.672], [-2.093, 1.373, 9.659], [0.002, 5.276, 9.74], [-1.917, 6.738, 9.656], [-7.795, 5.372, 9.754], [-5.985, 7.009, 9.685], [-5.575, 5.356, 11.415], [-1.505, 8.239, 11.475], [-6.648, 8.062, 11.658], [-7.664, 10.645, 11.854], [0.111, 4.196, 11.955], [-9.352, 7.432, 11.95], [-2.514, 1.794, 11.98], [-4.047, 7.233, 12.098], [-8.272, 4.682, 12.1], [-3.446, 4.646, 12.307], [-1.596, 3.657, 13.392], [-6.736, 3.61, 13.381], [-7.353, 6.364, 13.425], [-8.049, 9.091, 13.43], [-2.214, 6.333, 13.502], [-0.898, 0.849, 13.553], [-9.978, 5.571, 13.586], [-4.18, 2.819, 13.689], [0.344, 5.606, 13.766], [0.94, 2.913, 13.763], [-5.472, 8.356, 13.808], [-4.857, 5.596, 13.935], [-8.826, 7.39, 15.404], [-2.352, 1.969, 15.42], [2.156, 4.688, 15.439], [-3.612, 7.404, 15.454], [-8.173, 4.706, 15.438], [-2.984, 4.653, 15.468], [-5.604, 3.918, 15.813], [-1.064, 6.701, 15.823], [-0.442, 3.954, 15.811], [-6.256, 6.74, 15.831], [-6.91, 9.423, 15.804], [0.231, 1.244, 15.817], [1.348, 3.013, 17.464], [0.709, 5.734, 17.457], [-3.812, 3.003, 17.471], [-4.457, 5.732, 17.461], [-5.1, 8.505, 17.455], [-9.609, 5.728, 17.448], [-1.252, 2.276, 17.794], [-1.892, 5.003, 17.807], [-2.551, 7.746, 17.817], [-7.054, 5.002, 17.799], [-7.711, 7.764, 17.789], [3.267, 5.006, 17.807], [-0.104, 4.062, 19.463], [-0.747, 6.788, 19.455], [-5.26, 4.064, 19.46], [-5.909, 6.796, 19.441], [-6.551, 9.539, 19.462], [0.541, 1.325, 19.451], [-2.707, 3.333, 19.816], [-3.35, 6.056, 19.816], [-3.999, 8.816, 19.812], [-8.51, 6.068, 19.805], [-9.156, 8.81, 19.815], [1.809, 6.06, 19.81], [-1.563, 5.109, 21.492], [-2.2, 7.848, 21.459], [-6.718, 5.128, 21.467], [-7.361, 7.851, 21.46], [-8.014, 10.599, 21.481], [-0.91, 2.375, 21.454], [-4.16, 4.377, 21.818], [-4.799, 7.132, 21.79], [-5.448, 9.869, 21.814], [-9.965, 7.122, 21.8], [0.996, 4.389, 21.814], [0.353, 7.122, 21.807]]}, "structure_relaxed_in_r2scan": {"lattice_angstrom": [[3.869, 5.472, 0.0], [-11.608, 5.472, 0.0], [2.34, -2.091, 39.231]], "species": ["Ru", "Ru", "Ru", "Ru", "Ru", "Ru", "Ru", "Ru", "Ru", "Ru", "Ru", "Ru", "Ru", "Ru", "Ru", "Ru", "Ru", "Ru", "Ru", "Ru", "Ru", "Ru", "Ru", "Ru", "P", "P", "P", "P", "Al", "Al", "P", "Al", "Al", "Al", "P", "Al", "P", "Al", "P", "Al", "P", "Al", "P", "Al", "Al", "Al", "P", "P", "P", "Al", "P", "Al", "P", "Al", "P", "Al", "P", "Al", "P", "Al", "P", "Al", "P", "Al", "P", "Al", "P", "Al", "P", "Al", "P", "Al", "P", "Al", "P", "Al", "P", "Al", "P", "Al", "P", "Al", "P", "Al", "P", "Al", "P", "Al", "P", "Al", "P", "Al", "P", "Al", "P", "Al", "P", "Al", "P", "Al", "P", "Al", "P", "Al", "P", "P", "P", "P", "P", "Al", "Al", "Al", "Al", "Al", "P", "Al", "P", "Al", "P", "Al", "P", "Ru", "Al", "Al", "P", "P", "Al", "Al", "Al", "P", "P", "Ru", "Ru", "Ru", "Ru", "Ru", "Ru", "Ru", "Ru", "Ru", "Ru", "Ru", "Ru", "Ru", "Ru", "Ru", "Ru", "Ru", "Ru", "Ru", "Ru", "Ru", "Ru", "Ru", "Ru", "Ru", "Ru", "Ru", "Ru", "Ru", "Ru", "Ru", "Ru", "Ru", "Ru", "Ru", "Ru", "Ru", "Ru", "Ru", "Ru", "Ru", "Ru", "Ru", "Ru", "Ru", "Ru", "Ru", "Ru", "Ru", "Ru", "Ru", "Ru", "Ru", "Ru", "Ru", "Ru", "Ru", "Ru", "Ru", "Ru"], "cartesian_positions_angstrom": [[0.402, 5.503, -15.815], [-4.746, 5.516, -15.784], [-5.38, 8.264, -15.782], [-9.894, 5.525, -15.81], [-4.123, 2.784, -15.769], [1.026, 2.792, -15.775], [3.038, 4.855, -15.406], [-7.29, 4.781, -15.389], [-7.981, 7.626, -15.402], [-1.517, 2.092, -15.383], [-2.801, 7.604, -15.38], [-2.174, 4.819, -15.375], [-6.181, 6.602, -13.791], [-0.983, 6.579, -13.774], [-0.362, 3.887, -13.731], [0.274, 1.176, -13.669], [-6.804, 9.353, -13.69], [-2.985, 3.201, -13.514], [-5.505, 3.914, -13.514], [-9.365, 8.708, -13.497], [-8.738, 5.921, -13.483], [-4.222, 8.589, -13.431], [1.576, 5.892, -13.46], [-3.634, 5.873, -13.446], [-7.682, 7.673, -12.261], [3.365, 4.978, -12.17], [-7.301, 4.774, -12.098], [-0.115, 5.342, -12.017], [-1.39, 2.254, -11.936], [-2.351, 7.52, -11.939], [-3.936, 4.324, -11.78], [-10.046, 7.253, -11.668], [-5.334, 7.51, -11.632], [-7.638, 5.47, -9.779], [-1.85, 1.53, -9.676], [-7.888, 10.843, -9.74], [-2.026, 6.911, -9.647], [0.012, 5.736, -9.68], [-9.733, 6.588, -9.508], [-3.81, 5.346, -9.591], [-5.688, 6.749, -9.485], [-9.724, 8.157, -7.732], [0.044, 4.188, -7.83], [-1.968, 8.219, -7.698], [-5.768, 8.24, -7.693], [-1.857, 2.786, -7.709], [-7.784, 9.482, -7.798], [-7.722, 4.14, -7.777], [-3.848, 4.03, -7.665], [-7.742, 5.485, -5.818], [-5.8, 6.846, -5.787], [-3.868, 5.473, -5.792], [-1.928, 6.825, -5.795], [-0.013, -0.048, -5.845], [-9.702, 6.819, -5.792], [0.027, 5.48, -5.823], [-1.9, 1.372, -5.809], [-5.804, 8.208, -3.869], [-7.738, 4.104, -3.869], [-5.804, 2.736, -3.869], [-3.869, 4.104, -3.869], [1.935, 2.736, -3.869], [-7.738, 9.576, -3.869], [-1.935, 2.736, -3.869], [0.0, 4.104, -3.869], [-7.738, 5.472, -1.935], [-5.804, 6.84, -1.935], [-3.869, 5.472, -1.935], [-1.935, 6.84, -1.935], [0.0, 0.0, -1.935], [-9.673, 6.84, -1.935], [0.0, 5.472, -1.935], [-1.935, 1.368, -1.935], [-5.804, 8.208, 0.0], [-7.738, 4.104, 0.0], [-5.804, 2.736, 0.0], [-3.869, 4.104, 0.0], [1.935, 2.736, 0.0], [-7.738, 9.576, 0.0], [-1.935, 2.736, 0.0], [0.0, 4.104, 0.0], [-7.738, 5.472, 1.935], [-5.804, 6.84, 1.935], [-3.869, 5.472, 1.935], [-1.935, 6.84, 1.935], [0.0, 0.0, 1.935], [-9.673, 6.84, 1.935], [0.0, 5.472, 1.935], [-1.935, 1.368, 1.935], [-5.804, 8.208, 3.869], [-7.738, 4.104, 3.869], [-5.804, 2.736, 3.869], [-3.869, 4.104, 3.869], [1.935, 2.736, 3.869], [-7.738, 9.576, 3.869], [-1.935, 2.736, 3.869], [0.0, 4.104, 3.869], [-7.733, 5.446, 5.838], [-5.811, 6.833, 5.793], [-3.87, 5.483, 5.784], [-1.926, 6.826, 5.791], [0.014, 0.019, 5.803], [-9.645, 6.847, 5.815], [-0.008, 5.44, 5.828], [-1.949, 1.347, 5.803], [-3.894, 4.106, 7.703], [-0.021, 4.007, 7.742], [-7.715, 4.062, 7.787], [-7.705, 9.631, 7.764], [-5.792, 8.221, 7.696], [-9.613, 8.238, 7.739], [-2.002, 2.709, 7.734], [-1.923, 8.154, 7.744], [0.008, 0.215, 9.587], [-9.582, 6.891, 9.654], [-3.907, 5.42, 9.656], [-2.078, 1.349, 9.667], [0.007, 5.271, 9.724], [-1.903, 6.725, 9.645], [-7.756, 5.327, 9.81], [-5.968, 6.974, 9.673], [-5.563, 5.336, 11.4], [-1.534, 8.223, 11.468], [-6.64, 8.03, 11.648], [-7.659, 10.671, 11.89], [0.115, 4.204, 11.952], [-9.367, 7.442, 11.958], [-2.532, 1.798, 11.979], [-4.06, 7.246, 12.118], [-8.336, 4.626, 12.123], [-3.445, 4.665, 12.31], [-1.601, 3.658, 13.405], [-6.733, 3.616, 13.403], [-7.373, 6.348, 13.405], [-8.037, 9.093, 13.45], [-2.216, 6.356, 13.511], [-0.92, 0.85, 13.574], [-10.001, 5.606, 13.647], [-4.167, 2.841, 13.683], [0.333, 5.622, 13.768], [0.944, 2.949, 13.769], [-5.468, 8.377, 13.812], [-4.865, 5.623, 13.928], [-8.83, 7.401, 15.393], [-2.376, 1.984, 15.421], [2.139, 4.689, 15.412], [-3.607, 7.421, 15.441], [-8.177, 4.717, 15.406], [-2.979, 4.693, 15.443], [-5.582, 3.97, 15.823], [-1.044, 6.738, 15.826], [-0.43, 3.994, 15.815], [-6.247, 6.769, 15.82], [-6.884, 9.451, 15.811], [0.237, 1.287, 15.802], [1.341, 3.012, 17.459], [0.707, 5.762, 17.458], [-3.819, 2.998, 17.468], [-4.462, 5.77, 17.463], [-5.097, 8.508, 17.447], [-9.622, 5.756, 17.446], [-1.266, 2.282, 17.798], [-1.915, 5.021, 17.8], [-2.563, 7.762, 17.802], [-7.068, 5.019, 17.787], [-7.721, 7.772, 17.772], [3.235, 5.016, 17.786], [-0.112, 4.077, 19.458], [-0.756, 6.8, 19.463], [-5.266, 4.082, 19.459], [-5.919, 6.811, 19.441], [-6.561, 9.556, 19.451], [0.53, 1.328, 19.452], [-2.722, 3.35, 19.81], [-3.37, 6.077, 19.814], [-4.011, 8.833, 19.793], [-8.518, 6.092, 19.798], [-9.174, 8.829, 19.81], [1.802, 6.087, 19.804], [-1.567, 5.122, 21.489], [-2.225, 7.872, 21.469], [-6.717, 5.135, 21.474], [-7.362, 7.872, 21.46], [-8.019, 10.612, 21.472], [-0.917, 2.401, 21.469], [-4.172, 4.404, 21.816], [-4.83, 7.13, 21.784], [-5.48, 9.895, 21.798], [-9.978, 7.13, 21.792], [0.984, 4.413, 21.8], [0.332, 7.131, 21.812]]}}, {"contact_face": "(10-10)", "contact_strains_percent": [3.5, -1.4], "area_angstrom2": 105.9, "formula": "Al70P70Ru108", "electron_barrier_eV": 0.74, "hole_barrier_eV": 1.51, "interface_energy_J_per_m2": 1.35, "rough_electron_barriers_at_the_semiconductors_upper_and_lower_faces_from_the_field_in_its_middle_eV": [0.69, 0.8], "k_mesh": [4, 2, 1], "largest_force_eV_per_angstrom": 0.112, "relaxation_settled": true, "thickest_mixed_layer_angstrom": 1.9, "contact_atoms": 108, "contact_atoms_over_3.6_angstrom_from_the_semiconductors": 66, "structure_from_the_learned_potential": {"lattice_angstrom": [[-7.738, 5.472, 0.0], [-3.869, -10.944, 0.0], [0.952, 2.918, 40.807]], "species": ["Ru", "Ru", "Ru", "Ru", "Ru", "Ru", "Ru", "Ru", "Ru", "Ru", "Ru", "Ru", "Ru", "Ru", "Ru", "Ru", "Ru", "Ru", "Ru", "Ru", "Ru", "Ru", "Ru", "Ru", "Ru", "Ru", "Ru", "P", "Ru", "Ru", "Ru", "Ru", "Ru", "Ru", "Al", "Al", "P", "P", "Al", "P", "Ru", "P", "Ru", "Al", "Al", "P", "P", "Al", "Al", "P", "Al", "P", "Al", "Al", "P", "Al", "Al", "Al", "P", "Al", "P", "Al", "P", "P", "P", "Al", "P", "Al", "P", "Al", "P", "Al", "P", "Al", "P", "Al", "P", "Al", "P", "Al", "P", "Al", "P", "Al", "P", "Al", "P", "Al", "P", "Al", "P", "Al", "P", "Al", "P", "Al", "P", "Al", "P", "Al", "P", "Al", "P", "Al", "P", "Al", "P", "Al", "P", "Al", "P", "Al", "P", "Al", "P", "Al", "P", "Al", "P", "Al", "P", "Al", "P", "Al", "P", "Al", "P", "Al", "P", "Al", "P", "Al", "P", "Al", "P", "P", "P", "P", "P", "P", "Al", "Al", "Al", "Al", "Al", "Al", "Al", "Al", "P", "Al", "P", "Al", "P", "P", "P", "P", "Al", "Al", "P", "P", "P", "P", "Al", "Al", "Al", "Al", "Ru", "P", "Al", "P", "Al", "P", "Al", "P", "Al", "P", "Ru", "Ru", "Ru", "Ru", "Ru", "Ru", "Ru", "Ru", "Ru", "Ru", "Ru", "Ru", "Ru", "Ru", "Ru", "Ru", "Ru", "Ru", "Ru", "Ru", "Ru", "Ru", "Ru", "Ru", "Ru", "Ru", "Ru", "Ru", "Ru", "Ru", "Ru", "Ru", "Ru", "Ru", "Ru", "Ru", "Ru", "Ru", "Ru", "Ru", "Ru", "Ru", "Ru", "Ru", "Ru", "Ru", "Ru", "Ru", "Ru", "Ru", "Ru", "Ru", "Ru", "Ru", "Ru", "Ru", "Ru", "Ru", "Ru", "Ru", "Ru", "Ru", "Ru", "Ru", "Ru", "Ru", "Ru", "Ru", "Ru", "Ru", "Ru", "Ru"], "cartesian_positions_angstrom": [[-11.054, -4.696, -16.295], [-7.187, -2.882, -16.249], [-4.619, 1.427, -16.236], [-5.938, 3.834, -16.239], [-3.356, -1.019, -16.224], [-2.039, -3.472, -16.212], [-5.882, -5.304, -16.213], [-4.606, -7.728, -16.238], [-8.48, -0.43, -16.214], [-7.168, -7.432, -15.545], [-8.503, -4.992, -15.535], [-9.752, -2.588, -15.53], [-2.036, 1.105, -15.507], [-5.918, -0.713, -15.468], [-0.785, -1.316, -15.47], [-4.645, -3.172, -15.424], [-3.303, -5.618, -15.426], [-7.156, 1.705, -15.426], [-3.941, -8.951, -14.047], [-10.467, -5.814, -14.012], [-3.977, 0.262, -13.93], [-7.809, -1.705, -13.924], [-2.712, -2.215, -13.901], [-6.64, -4.121, -13.896], [-9.099, 0.788, -13.889], [-5.266, -6.622, -13.837], [-5.152, 2.796, -13.802], [-7.605, -6.199, -13.538], [-5.243, -1.905, -13.188], [-6.511, 0.538, -13.193], [-7.838, 2.942, -13.164], [-3.994, -4.398, -13.136], [-2.645, -6.82, -13.136], [-1.372, -0.1, -13.132], [-9.222, -3.681, -13.008], [-6.575, -8.695, -13.019], [-8.304, -0.524, -12.037], [-3.488, -0.928, -11.99], [-2.051, -3.396, -11.77], [-7.36, 4.657, -11.723], [-8.913, -5.854, -11.714], [-4.274, -6.22, -11.667], [-4.522, -8.454, -11.657], [-5.887, -3.632, -11.603], [-5.831, 2.664, -11.47], [-9.727, -3.962, -10.114], [-5.782, -9.394, -9.8], [-3.745, 0.063, -9.794], [-7.85, 0.033, -9.728], [-5.814, 1.261, -9.623], [-0.012, 0.185, -9.612], [-2.019, -4.047, -9.531], [-7.83, -5.582, -9.566], [-3.967, -5.41, -9.477], [-5.948, -4.148, -9.368], [-9.614, -2.844, -7.912], [-5.794, -8.229, -7.75], [-5.82, 2.692, -7.706], [-3.845, -1.278, -7.796], [-1.924, -2.631, -7.674], [-7.778, -1.352, -7.794], [-5.8, -2.611, -7.642], [-7.698, 4.14, -7.769], [-3.821, -6.935, -7.718], [-7.76, -6.909, -7.647], [-3.865, 0.022, -5.797], [-5.781, -4.099, -5.796], [-7.733, -5.46, -5.779], [-5.833, 1.339, -5.78], [-7.713, 5.478, -5.801], [-1.944, -4.083, -5.805], [-3.848, -5.495, -5.809], [-1.922, 1.361, -5.805], [-7.778, -0.007, -5.812], [-9.653, -4.091, -5.86], [-5.804, -8.208, -3.869], [-3.869, -1.368, -3.869], [-5.804, -2.736, -3.869], [-7.738, -6.84, -3.869], [-9.673, -2.736, -3.869], [-7.738, 4.104, -3.869], [-1.935, -2.736, -3.869], [-3.869, -6.84, -3.869], [-5.804, 2.736, -3.869], [-7.738, -1.368, -3.869], [-3.869, -5.472, -1.935], [-1.935, 1.368, -1.935], [-3.869, 0.0, -1.935], [-5.804, -4.104, -1.935], [-7.738, 0.0, -1.935], [-9.673, -4.104, -1.935], [-7.738, 5.472, -1.935], [-1.935, -4.104, -1.935], [-7.738, -5.472, -1.935], [-5.804, 1.368, -1.935], [-1.935, -2.736, 0.0], [-3.869, -6.84, 0.0], [-5.804, -8.208, 0.0], [-3.869, -1.368, 0.0], [-5.804, 2.736, 0.0], [-7.738, -1.368, 0.0], [-9.673, -2.736, 0.0], [-7.738, 4.104, 0.0], [-5.804, -2.736, 0.0], [-7.738, -6.84, 0.0], [-7.738, 5.472, 1.935], [-1.935, -4.104, 1.935], [-3.869, -5.472, 1.935], [-1.935, 1.368, 1.935], [-7.738, -5.472, 1.935], [-5.804, 1.368, 1.935], [-7.738, 0.0, 1.935], [-9.673, -4.104, 1.935], [-3.869, 0.0, 1.935], [-5.804, -4.104, 1.935], [-9.673, -2.736, 3.869], [-7.738, 4.104, 3.869], [-1.935, -2.736, 3.869], [-3.869, -6.84, 3.869], [-5.804, -2.736, 3.869], [-7.738, -6.84, 3.869], [-5.804, 2.736, 3.869], [-7.738, -1.368, 3.869], [-5.804, -8.208, 3.869], [-3.869, -1.368, 3.869], [-7.748, 0.005, 5.8], [-9.682, -4.11, 5.795], [-7.746, 5.459, 5.804], [-1.941, -4.104, 5.828], [-3.855, -0.011, 5.81], [-5.818, -4.093, 5.817], [-7.742, -5.467, 5.786], [-5.796, 1.348, 5.791], [-3.882, -5.461, 5.789], [-1.928, 1.368, 5.819], [-7.731, -6.858, 7.71], [-3.863, -1.408, 7.739], [-7.742, 4.061, 7.73], [-3.88, -6.807, 7.736], [-7.768, -1.34, 7.758], [-9.694, -2.712, 7.695], [-5.83, -2.702, 7.738], [-5.799, 2.711, 7.713], [-5.794, -8.214, 7.76], [-1.935, -2.774, 7.797], [-7.72, -5.421, 9.564], [-3.922, -5.383, 9.636], [-7.746, 5.444, 9.639], [-9.693, -4.145, 9.583], [-3.851, -0.086, 9.69], [-5.779, 1.281, 9.614], [-7.77, 0.008, 9.717], [-1.963, 1.295, 9.663], [-5.821, -4.013, 9.717], [-1.947, -4.062, 9.842], [-4.07, -6.939, 11.368], [-9.796, -2.682, 11.39], [-5.777, 2.704, 11.449], [-7.67, -6.734, 11.494], [-7.612, 4.12, 11.586], [-7.773, -1.457, 11.61], [-3.809, -1.269, 11.763], [-5.885, -8.482, 11.72], [-5.717, -2.697, 11.725], [-1.858, -2.672, 11.84], [-7.457, -5.289, 13.375], [-4.062, 2.813, 13.36], [-10.29, -3.414, 13.574], [-4.153, -6.512, 13.638], [-4.73, -9.718, 13.655], [-3.959, 0.223, 13.7], [-6.026, 1.705, 13.689], [-6.756, 4.812, 13.743], [-5.397, -4.044, 13.739], [-8.1, -0.935, 13.873], [-1.797, -3.703, 14.057], [-8.898, -4.302, 15.124], [-3.656, -4.721, 15.185], [-7.552, 2.518, 15.229], [-1.113, -0.522, 15.242], [-10.081, -1.8, 15.233], [-6.213, 0.021, 15.251], [-6.254, -9.059, 15.262], [-4.959, -2.318, 15.269], [-7.463, -6.683, 15.394], [-8.842, 0.364, 15.97], [-6.277, -4.486, 15.974], [-4.947, 2.2, 16.019], [-3.695, -9.369, 16.061], [-7.516, -2.123, 16.049], [-4.96, -6.936, 16.061], [-2.373, -2.605, 16.056], [-3.662, -0.268, 16.12], [-10.11, -6.354, 16.141], [-6.906, 1.28, 17.541], [-3.03, -5.996, 17.541], [-4.327, -3.562, 17.542], [-9.461, -3.002, 17.574], [-1.736, 0.664, 17.593], [-8.18, -5.412, 17.595], [-8.181, 3.718, 17.603], [-5.612, -1.164, 17.598], [-6.866, -7.868, 17.636], [-8.189, -0.856, 18.301], [-1.748, -3.875, 18.323], [-5.604, -5.702, 18.322], [-4.287, -8.155, 18.332], [-4.327, 0.975, 18.346], [-10.758, -5.1, 18.348], [-6.89, -3.302, 18.339], [-5.589, 3.379, 18.353], [-3.03, -1.452, 18.39], [-7.532, 2.483, 19.899], [-10.11, -1.764, 19.883], [-6.257, 0.065, 19.896], [-8.831, -4.197, 19.909], [-4.956, -2.382, 19.91], [-1.085, -0.546, 19.923], [-7.536, -6.63, 19.906], [-3.673, -4.798, 19.886], [-6.239, -9.07, 19.91], [-8.827, 0.367, 20.663], [-3.672, -9.36, 20.688], [-7.529, -2.071, 20.655], [-10.115, -6.331, 20.686], [-6.25, -4.5, 20.665], [-2.37, -2.684, 20.678], [-4.956, 2.184, 20.7], [-4.956, -6.932, 20.665], [-3.666, -0.247, 20.693], [-6.89, 1.28, 22.242], [-9.466, -2.991, 22.211], [-5.596, -1.16, 22.229], [-8.182, -5.414, 22.229], [-4.307, -3.584, 22.22], [-8.181, 3.706, 22.246], [-6.895, -7.841, 22.248], [-3.025, -6.014, 22.208], [-1.736, 0.663, 22.256], [-8.174, -0.854, 22.977], [-10.767, -5.11, 23.015], [-6.884, -3.287, 23.014], [-5.601, 3.409, 23.015], [-5.59, -5.719, 22.988], [-1.722, -3.895, 23.025], [-4.314, 0.971, 23.019], [-4.325, -8.145, 23.009], [-3.019, -1.465, 23.028]]}, "structure_relaxed_in_r2scan": {"lattice_angstrom": [[-7.738, 5.472, 0.0], [-3.869, -10.944, 0.0], [0.943, 2.911, 40.79]], "species": ["Ru", "Ru", "Ru", "Ru", "Ru", "Ru", "Ru", "Ru", "Ru", "Ru", "Ru", "Ru", "Ru", "Ru", "Ru", "Ru", "Ru", "Ru", "Ru", "Ru", "Ru", "Ru", "Ru", "Ru", "Ru", "Ru", "Ru", "P", "Ru", "Ru", "Ru", "Ru", "Ru", "Ru", "Al", "Al", "P", "P", "Al", "P", "Ru", "P", "Ru", "Al", "Al", "P", "P", "Al", "Al", "P", "Al", "P", "Al", "Al", "P", "Al", "Al", "Al", "P", "Al", "P", "Al", "P", "P", "P", "Al", "P", "Al", "P", "Al", "P", "Al", "P", "Al", "P", "Al", "P", "Al", "P", "Al", "P", "Al", "P", "Al", "P", "Al", "P", "Al", "P", "Al", "P", "Al", "P", "Al", "P", "Al", "P", "Al", "P", "Al", "P", "Al", "P", "Al", "P", "Al", "P", "Al", "P", "Al", "P", "Al", "P", "Al", "P", "Al", "P", "Al", "P", "Al", "P", "Al", "P", "Al", "P", "Al", "P", "Al", "P", "Al", "P", "Al", "P", "Al", "P", "P", "P", "P", "P", "P", "Al", "Al", "Al", "Al", "Al", "Al", "Al", "Al", "P", "Al", "P", "Al", "P", "P", "P", "P", "Al", "Al", "P", "P", "P", "P", "Al", "Al", "Al", "Al", "Ru", "P", "Al", "P", "Al", "P", "Al", "P", "Al", "P", "Ru", "Ru", "Ru", "Ru", "Ru", "Ru", "Ru", "Ru", "Ru", "Ru", "Ru", "Ru", "Ru", "Ru", "Ru", "Ru", "Ru", "Ru", "Ru", "Ru", "Ru", "Ru", "Ru", "Ru", "Ru", "Ru", "Ru", "Ru", "Ru", "Ru", "Ru", "Ru", "Ru", "Ru", "Ru", "Ru", "Ru", "Ru", "Ru", "Ru", "Ru", "Ru", "Ru", "Ru", "Ru", "Ru", "Ru", "Ru", "Ru", "Ru", "Ru", "Ru", "Ru", "Ru", "Ru", "Ru", "Ru", "Ru", "Ru", "Ru", "Ru", "Ru", "Ru", "Ru", "Ru", "Ru", "Ru", "Ru", "Ru", "Ru", "Ru", "Ru"], "cartesian_positions_angstrom": [[-11.041, -4.69, -16.29], [-7.169, -2.869, -16.241], [-4.61, 1.446, -16.236], [-5.925, 3.85, -16.218], [-3.349, -0.997, -16.202], [-2.021, -3.456, -16.22], [-5.879, -5.285, -16.203], [-4.59, -7.718, -16.228], [-8.467, -0.416, -16.203], [-7.158, -7.424, -15.528], [-8.486, -4.976, -15.53], [-9.743, -2.568, -15.517], [-2.027, 1.113, -15.49], [-5.911, -0.691, -15.456], [-0.78, -1.318, -15.459], [-4.603, -3.163, -15.414], [-3.301, -5.587, -15.421], [-7.158, 1.708, -15.413], [-3.937, -8.958, -14.036], [-10.468, -5.826, -14.011], [-3.982, 0.282, -13.909], [-7.783, -1.696, -13.924], [-2.687, -2.197, -13.91], [-6.615, -4.092, -13.914], [-9.099, 0.786, -13.881], [-5.279, -6.602, -13.821], [-5.155, 2.774, -13.824], [-7.652, -6.168, -13.543], [-5.213, -1.901, -13.173], [-6.538, 0.556, -13.156], [-7.839, 2.949, -13.161], [-3.963, -4.393, -13.126], [-2.639, -6.826, -13.137], [-1.378, -0.097, -13.086], [-9.208, -3.7, -13.109], [-6.523, -8.69, -13.061], [-8.322, -0.54, -12.03], [-3.47, -0.895, -11.975], [-2.04, -3.378, -11.761], [-7.382, 4.644, -11.695], [-8.972, -5.805, -11.686], [-4.303, -6.21, -11.688], [-4.375, -8.462, -11.603], [-5.891, -3.612, -11.6], [-5.859, 2.645, -11.489], [-9.861, -3.92, -10.186], [-5.792, -9.384, -9.804], [-3.756, 0.08, -9.771], [-7.842, 0.038, -9.722], [-5.815, 1.268, -9.618], [-0.064, 0.162, -9.59], [-2.03, -4.068, -9.536], [-7.772, -5.712, -9.636], [-3.98, -5.416, -9.472], [-5.98, -4.183, -9.377], [-9.637, -2.856, -7.968], [-5.795, -8.228, -7.754], [-5.82, 2.68, -7.705], [-3.855, -1.291, -7.799], [-1.936, -2.649, -7.681], [-7.793, -1.365, -7.803], [-5.816, -2.626, -7.659], [-7.706, 4.118, -7.755], [-3.827, -6.929, -7.708], [-7.764, -6.912, -7.638], [-3.868, 0.014, -5.808], [-5.787, -4.097, -5.795], [-7.744, -5.452, -5.787], [-5.835, 1.333, -5.776], [-7.711, 5.474, -5.807], [-1.946, -4.088, -5.8], [-3.853, -5.492, -5.811], [-1.922, 1.357, -5.805], [-7.78, -0.017, -5.826], [-9.66, -4.078, -5.874], [-5.804, -8.208, -3.869], [-3.869, -1.368, -3.869], [-5.804, -2.736, -3.869], [-7.738, -6.84, -3.869], [-9.673, -2.736, -3.869], [-7.738, 4.104, -3.869], [-1.935, -2.736, -3.869], [-3.869, -6.84, -3.869], [-5.804, 2.736, -3.869], [-7.738, -1.368, -3.869], [-3.869, -5.472, -1.935], [-1.935, 1.368, -1.935], [-3.869, 0.0, -1.935], [-5.804, -4.104, -1.935], [-7.738, 0.0, -1.935], [-9.673, -4.104, -1.935], [-7.738, 5.472, -1.935], [-1.935, -4.104, -1.935], [-7.738, -5.472, -1.935], [-5.804, 1.368, -1.935], [-1.935, -2.736, 0.0], [-3.869, -6.84, 0.0], [-5.804, -8.208, 0.0], [-3.869, -1.368, 0.0], [-5.804, 2.736, 0.0], [-7.738, -1.368, 0.0], [-9.673, -2.736, 0.0], [-7.738, 4.104, 0.0], [-5.804, -2.736, 0.0], [-7.738, -6.84, 0.0], [-7.738, 5.472, 1.935], [-1.935, -4.104, 1.935], [-3.869, -5.472, 1.935], [-1.935, 1.368, 1.935], [-7.738, -5.472, 1.935], [-5.804, 1.368, 1.935], [-7.738, 0.0, 1.935], [-9.673, -4.104, 1.935], [-3.869, 0.0, 1.935], [-5.804, -4.104, 1.935], [-9.673, -2.736, 3.869], [-7.738, 4.104, 3.869], [-1.935, -2.736, 3.869], [-3.869, -6.84, 3.869], [-5.804, -2.736, 3.869], [-7.738, -6.84, 3.869], [-5.804, 2.736, 3.869], [-7.738, -1.368, 3.869], [-5.804, -8.208, 3.869], [-3.869, -1.368, 3.869], [-7.746, 0.002, 5.807], [-9.685, -4.109, 5.794], [-7.748, 5.456, 5.81], [-1.941, -4.105, 5.825], [-3.855, -0.011, 5.813], [-5.818, -4.093, 5.817], [-7.743, -5.468, 5.791], [-5.796, 1.352, 5.788], [-3.881, -5.465, 5.801], [-1.929, 1.37, 5.817], [-7.733, -6.855, 7.71], [-3.862, -1.409, 7.734], [-7.747, 4.06, 7.731], [-3.885, -6.81, 7.749], [-7.766, -1.34, 7.762], [-9.693, -2.713, 7.703], [-5.828, -2.707, 7.748], [-5.8, 2.712, 7.718], [-5.799, -8.217, 7.769], [-1.939, -2.783, 7.804], [-7.699, -5.424, 9.576], [-3.933, -5.409, 9.673], [-7.744, 5.451, 9.639], [-9.684, -4.147, 9.581], [-3.846, -0.092, 9.688], [-5.775, 1.274, 9.603], [-7.772, 0.007, 9.728], [-1.964, 1.3, 9.673], [-5.814, -4.007, 9.728], [-1.959, -4.081, 9.837], [-4.099, -6.974, 11.412], [-9.801, -2.698, 11.406], [-5.777, 2.708, 11.424], [-7.727, -6.7, 11.53], [-7.636, 4.084, 11.55], [-7.797, -1.447, 11.617], [-3.822, -1.281, 11.754], [-5.907, -8.534, 11.77], [-5.747, -2.682, 11.738], [-1.88, -2.684, 11.824], [-7.54, -5.199, 13.365], [-4.05, 2.767, 13.327], [-10.216, -3.443, 13.6], [-4.186, -6.517, 13.676], [-4.68, -9.73, 13.677], [-3.973, 0.147, 13.717], [-6.015, 1.687, 13.661], [-6.896, 4.604, 13.746], [-5.402, -4.015, 13.762], [-8.094, -0.9, 13.881], [-1.769, -3.673, 14.068], [-8.885, -4.269, 15.196], [-3.632, -4.71, 15.191], [-7.522, 2.534, 15.206], [-1.145, -0.507, 15.265], [-10.065, -1.78, 15.242], [-6.214, 0.064, 15.257], [-6.267, -9.074, 15.236], [-4.942, -2.285, 15.267], [-7.448, -6.666, 15.329], [-8.824, 0.403, 16.01], [-6.239, -4.469, 15.974], [-4.937, 2.234, 16.029], [-3.689, -9.354, 16.054], [-7.507, -2.1, 16.069], [-4.976, -6.929, 16.066], [-2.357, -2.615, 16.08], [-3.649, -0.236, 16.144], [-10.086, -6.325, 16.14], [-6.894, 1.283, 17.563], [-3.015, -6.004, 17.536], [-4.32, -3.558, 17.553], [-9.472, -2.985, 17.573], [-1.722, 0.682, 17.608], [-8.147, -5.421, 17.574], [-8.174, 3.721, 17.583], [-5.599, -1.153, 17.581], [-6.863, -7.855, 17.618], [-8.172, -0.85, 18.311], [-1.727, -3.876, 18.338], [-5.572, -5.711, 18.319], [-4.287, -8.131, 18.336], [-4.326, 0.99, 18.354], [-10.751, -5.101, 18.335], [-6.898, -3.286, 18.336], [-5.585, 3.4, 18.352], [-3.025, -1.439, 18.388], [-7.53, 2.499, 19.91], [-10.106, -1.753, 19.88], [-6.254, 0.074, 19.9], [-8.823, -4.197, 19.894], [-4.95, -2.37, 19.9], [-1.074, -0.538, 19.915], [-7.528, -6.62, 19.909], [-3.663, -4.796, 19.885], [-6.245, -9.052, 19.908], [-8.82, 0.376, 20.679], [-3.666, -9.351, 20.677], [-7.523, -2.077, 20.658], [-10.111, -6.317, 20.689], [-6.238, -4.492, 20.664], [-2.368, -2.676, 20.681], [-4.956, 2.197, 20.704], [-4.946, -6.924, 20.678], [-3.662, -0.236, 20.696], [-6.876, 1.282, 22.242], [-9.473, -2.976, 22.209], [-5.587, -1.152, 22.23], [-8.176, -5.412, 22.224], [-4.299, -3.578, 22.22], [-8.179, 3.711, 22.246], [-6.903, -7.83, 22.246], [-3.013, -6.011, 22.222], [-1.723, 0.674, 22.258], [-8.163, -0.847, 22.976], [-10.758, -5.106, 23.016], [-6.887, -3.281, 23.01], [-5.606, 3.419, 23.023], [-5.582, -5.708, 22.994], [-1.718, -3.886, 23.022], [-4.298, 0.969, 23.024], [-4.327, -8.135, 23.009], [-3.023, -1.458, 23.03]]}}], "notes_on_the_results": {"notes": ["in 1 of its 3 cells the two crystals have mixed, so the interface isn't abrupt: the barrier there is that of the mixed layer found, and not of the contact's own crystal and face, and the interface energy includes the heat of that reaction, as far as this thin cell and short search let it go"]}, "run_times": ["structure search with the learned potential PET-MAD, 6 runs (152 to 253 atoms): 528 to 1,262 s each on 16 vCPUs (AMD EPYC, Intel Xeon).", "r²SCAN relaxation in our DFT code (253 atoms): 457 s on 60 vCPUs (AMD EPYC).", "r²SCAN single point in our DFT code (253 atoms): 603 s on 60 vCPUs (AMD EPYC).", "r²SCAN relaxation in our DFT code, 2 runs (191 to 248 atoms): 323 to 370 s each on 16 vCPUs (AMD EPYC).", "r²SCAN single point in our DFT code (191 atoms): 126 s on 16 vCPUs (AMD EPYC).", "r²SCAN single point in our DFT code (248 atoms): 209 s on 60 vCPUs (AMD EPYC)."]}